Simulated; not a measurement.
{"material": "amorphous SiO₂/largely crystalline HfO₂ with an oxide layer of 75% Lu and 25% V", "family": "dipole layers between amorphous silica and largely crystalline hafnia", "design": {"dopant": "Lu", "codopant": "V", "share": 25}, "added_cations_1e14_per_cm2": {"Lu": 5.44, "V": 1.81}, "method": "Learned potentials made this structure. NEP89 quenched the two films, and PET-MAD relaxed them, and then, with every mass set to 25 u, melted the middle of the stack at 5000 K, held it at 3200 K for 4.5 ps, cooled it to 1400 K in 9 ps and then to 100 K, and relaxed it. r²SCAN at 500 eV (PAW, Γ point, dipole correction) then relaxed it for up to 12 steps, towards 0.12 eV/Å. Atoms tagged 0 stayed where the potentials put them, and those tagged 2 moved as one body. The undoped stacks' and crystalline oxides' values were calculated beforehand in the DFT code, with the same PAW files. A threshold shift is the vacuum step of a blank, which is the same stack with a layer of HfO₂, less this stack's.", "check_against_measurements": "This method missed its check: for six elements, differences between mean shifts were 0.32 V off, where 0.25 was allowed and predicting no change gives 0.44. That supports a large change's direction, and not its size. The other quantities are unchecked. No measured shift was compared for Lu. No measured shift was compared for V.", "limits": "There is no silicon channel, gate metal or fixed charge, and the layer was put at the interface by hand. The potentials have no explicit long-range electrostatics. PET-MAD's energies favour large dipoles more than r²SCAN's do, so it probably exaggerates differences between layers. The slab's free faces can set its gap. The melt's height is fixed by an assumed volume for each oxide, which the added thickness mostly repeats.", "note": "This is one small glass. Its step scatters from glass to glass by 0.6 to 1.2 V, depending on the layer, so only the mean of many is a prediction. A state's shares are as the DFT code divides it among the atoms, and another division would give other shares.", "zero_of_the_shifts": "The blank only adds HfO₂ to HfO₂, which should shift nothing, yet its vacuum step lies 0.26 ± 0.05 V from that of the stack with no layer, for an unknown cause. So the zero of these shifts is unsure by about that much, and those from the blank were mostly more negative than the measured ones. This layer's mean shift is negative from the blank and positive from the stack with no layer, so the calculation doesn't show which way it moves a threshold.", "threshold_shift_of_all_cells_V": {"mean": -0.107, "standard_error": 0.081, "cells": 127, "mean_from_the_stack_with_no_layer": 0.166}, "r2SCAN": {"vacuum_step_hafnia_less_silica_eV": 0.332, "slab_gap_eV": 1.59, "highest_filled_state_shares": {"Si": 0.0, "O": 0.95, "Hf": 0.04, "Lu": 0.01, "V": 0.0}, "lowest_empty_state_shares": {"Si": 0.01, "O": 0.27, "Hf": 0.01, "Lu": 0.01, "V": 0.7}, "threshold_shift_V": -0.728, "largest_force_left_eV_per_angstrom": 0.056, "dopants": {"Lu": {"effective_coordination_number": 5.63, "oxygen_bond_angstrom": 2.233, "share_of_its_oxygens_on_Si": 0.21, "share_of_its_oxygens_on_Hf": 0.69}, "V": {"effective_coordination_number": 4.13, "oxygen_bond_angstrom": 1.738, "share_of_its_oxygens_on_Si": 0.11, "share_of_its_oxygens_on_Hf": 0.44}}, "Si_O_Si_bridges": 44, "oxygens_on_one_Si": 8, "O_O_bonds": 0}, "structure_from_the_learned_potentials": {"cell_angstrom": [10.5, 10.5, 30.0], "elements": "Si O O Si Si Si Si O O Si Si O Si O O O O O O Si O O Si O O O O Si O Si O Si O O O O O O Si O O O Si O Si O Si Si O Si O Si Si O O Si O O O O O O O Si O Si O O O O O O O O O O Hf O O O O O O Hf Hf O Hf Hf Hf Hf O Hf O O Hf Hf Hf O O O O O O Hf Hf O O O O O O O Hf O O Hf O O O O O Hf O Hf O O O O O O O Hf O Hf O Hf Hf O O O Hf O Hf Hf Lu O Lu V V O O O O O O O Lu O O O Lu O Lu Lu O O", "tags": "1110011111001010100011011001101010001010101110000111001010011011011101011112112112111111121112112111212211211121221112212111221212211211211122111111111111111111111111", "positions_angstrom": [[10.48, 7.611, 14.094], [4.352, 4.562, 10.625], [5.536, 6.924, 11.432], [3.596, 3.694, 6.538], [5.059, 10.08, 8.358], [8.781, 4.72, 11.709], [4.796, 5.517, 11.859], [10.299, 10.476, 12.336], [1.34, 2.019, 11.922], [1.972, 5.979, 12.528], [6.963, 6.134, 8.126], [6.933, 4.547, 8.416], [0.238, 9.892, 10.866], [4.485, 0.013, 5.148], [5.6, 4.679, 13.005], [4.47, 0.942, 7.662], [10.164, 6.36, 15.048], [0.477, 1.61, 7.805], [4.698, 9.013, 7.21], [1.615, 8.083, 6.997], [3.581, 6.237, 12.704], [10.349, 5.889, 9.218], [4.222, 6.594, 6.491], [10.233, 4.2, 11.187], [7.788, 3.773, 10.796], [10.227, 4.294, 7.147], [6.672, 10.283, 8.525], [6.141, 8.092, 10.422], [3.54, 0.797, 12.508], [5.058, 1.201, 6.145], [8.656, 4.692, 13.306], [3.952, 9.093, 5.747], [10.003, 0.109, 9.632], [4.401, 7.62, 5.21], [2.312, 8.982, 5.788], [0.42, 6.954, 6.925], [1.55, 4.713, 13.376], [8.428, 6.353, 7.423], [4.312, 3.267, 9.609], [5.656, 6.439, 7.234], [1.183, 7.297, 13.039], [4.059, 3.789, 8.086], [2.563, 1.165, 11.243], [3.318, 2.07, 10.149], [7.207, 3.257, 9.366], [4.502, 2.638, 5.694], [7.608, 0.792, 7.626], [0.862, 3.185, 7.622], [8.03, 2.126, 8.497], [8.803, 7.838, 11.649], [9.126, 7.989, 13.243], [0.727, 4.859, 10.1], [9.959, 5.845, 7.664], [2.048, 3.235, 6.522], [10.146, 8.388, 10.875], [10.395, 0.1, 8.059], [6.839, 7.236, 9.263], [1.39, 3.783, 9.049], [3.802, 5.15, 5.89], [4.996, 9.166, 9.82], [1.85, 10.276, 10.711], [8.996, 0.065, 7.197], [4.423, 0.502, 18.253], [3.224, 1.098, 14.079], [0.916, 9.347, 7.798], [0.454, 1.247, 13.062], [5.771, 2.575, 9.684], [7.445, 8.673, 11.244], [6.688, 1.162, 6.31], [1.809, 5.722, 10.927], [2.917, 7.122, 7.406], [8.568, 6.283, 11.279], [3.755, 0.225, 20.802], [1.125, 3.701, 20.323], [9.442, 7.879, 17.526], [6.597, 0.322, 24.852], [4.414, 3.893, 18.816], [9.409, 10.484, 16.959], [8.526, 6.098, 23.212], [8.914, 2.417, 20.215], [7.337, 3.42, 15.252], [9.791, 4.058, 22.471], [3.89, 10.482, 15.084], [9.229, 0.92, 18.835], [2.221, 7.196, 19.685], [9.514, 9.921, 19.951], [8.617, 5.138, 15.271], [5.346, 6.772, 20.149], [0.024, 2.447, 21.53], [5.124, 5.898, 23.722], [6.234, 8.457, 21.019], [5.38, 2.368, 21.93], [6.076, 2.436, 19.563], [3.437, 9.49, 23.68], [8.945, 6.707, 19.102], [10.154, 5.974, 21.878], [7.463, 7.676, 22.506], [3.848, 2.794, 20.511], [7.059, 7.399, 18.76], [0.494, 6.075, 19.429], [6.509, 4.9, 24.696], [6.071, 4.984, 19.384], [0.229, 7.599, 22.976], [5.357, 9.941, 23.662], [2.324, 1.278, 19.007], [6.034, 9.236, 13.622], [7.27, 2.765, 22.762], [6.083, 6.13, 21.931], [8.012, 2.315, 17.749], [3.578, 7.505, 21.378], [1.848, 2.562, 22.597], [8.629, 5.167, 20.464], [2.601, 0.633, 22.424], [5.922, 7.969, 23.832], [5.722, 1.472, 14.077], [7.767, 3.849, 19.275], [3.526, 5.379, 20.04], [6.242, 0.354, 22.045], [4.482, 4.185, 22.699], [5.634, 8.856, 16.106], [3.37, 6.63, 24.224], [2.685, 4.148, 21.63], [8.782, 4.996, 17.9], [0.445, 9.058, 16.974], [8.405, 9.356, 23.123], [9.749, 0.89, 22.567], [5.211, 3.128, 16.943], [8.761, 2.486, 24.801], [1.125, 8.395, 20.596], [1.697, 5.724, 22.189], [4.317, 1.376, 23.248], [6.118, 1.494, 17.67], [6.969, 0.464, 16.011], [8.039, 1.014, 23.682], [7.012, 10.379, 18.73], [10.109, 9.344, 21.803], [8.163, 4.141, 23.897], [9.004, 7.579, 21.03], [1.296, 0.943, 20.695], [0.402, 1.904, 18.354], [2.32, 7.757, 22.98], [1.315, 9.688, 22.728], [5.416, 9.96, 20.042], [5.432, 3.492, 14.702], [8.802, 1.895, 15.7], [4.098, 5.844, 17.758], [1.309, 3.459, 14.878], [5.725, 10.379, 14.769], [3.287, 5.948, 16.304], [1.852, 4.995, 16.398], [1.909, 10.374, 17.603], [2.673, 3.081, 18.126], [9.953, 2.135, 13.902], [4.398, 8.39, 19.075], [1.964, 7.803, 17.732], [1.589, 0.98, 14.265], [0.642, 4.111, 18.192], [4.441, 5.212, 15.255], [7.178, 6.506, 15.43], [3.459, 7.511, 15.564], [5.457, 7.231, 14.548], [10.042, 3.628, 16.08], [7.51, 8.833, 17.219], [3.674, 9.131, 17.146], [0.463, 8.839, 15.048], [3.467, 2.628, 14.581]]}, "structure_after_r2SCAN": {"cell_angstrom": [10.5, 10.5, 30.0], "elements": "Si O O Si Si Si Si O O Si Si O Si O O O O O O Si O O Si O O O O Si O Si O Si O O O O O O Si O O O Si O Si O Si Si O Si O Si Si O O Si O O O O O O O Si O Si O O O O O O O O O O Hf O O O O O O Hf Hf O Hf Hf Hf Hf O Hf O O Hf Hf Hf O O O O O O Hf Hf O O O O O O O Hf O O Hf O O O O O Hf O Hf O O O O O O O Hf O Hf O Hf Hf O O O Hf O Hf Hf Lu O Lu V V O O O O O O O Lu O O O Lu O Lu Lu O O", "tags": "1110011111001010100011011001101010001010101110000111001010011011011101011112112112111111121112112111212211211121221112212111221212211211211122111111111111111111111111", "positions_angstrom": [[10.365, 7.596, 14.035], [4.266, 4.553, 10.59], [5.477, 6.927, 11.343], [3.596, 3.694, 6.538], [5.059, 10.08, 8.358], [8.729, 4.716, 11.701], [4.721, 5.544, 11.788], [10.226, 10.395, 12.268], [1.172, 1.974, 11.757], [1.918, 6.024, 12.468], [6.963, 6.134, 8.126], [6.933, 4.547, 8.416], [0.184, 9.825, 10.809], [4.485, 0.013, 5.148], [5.505, 4.726, 12.939], [4.47, 0.942, 7.662], [10.005, 6.364, 14.995], [0.477, 1.61, 7.805], [4.698, 9.013, 7.21], [1.615, 8.083, 6.997], [3.524, 6.321, 12.625], [10.32, 5.883, 9.213], [4.222, 6.594, 6.491], [10.199, 4.223, 11.181], [7.767, 3.737, 10.79], [10.227, 4.294, 7.147], [6.672, 10.283, 8.525], [6.101, 8.111, 10.382], [3.364, 0.794, 12.443], [5.058, 1.201, 6.145], [8.588, 4.716, 13.286], [3.952, 9.093, 5.747], [9.947, 0.099, 9.609], [4.401, 7.62, 5.21], [2.312, 8.982, 5.788], [0.42, 6.954, 6.925], [1.53, 4.732, 13.278], [8.428, 6.353, 7.423], [4.274, 3.244, 9.601], [5.656, 6.439, 7.234], [1.088, 7.304, 12.993], [4.059, 3.789, 8.086], [2.44, 1.136, 11.146], [3.266, 2.04, 10.097], [7.186, 3.247, 9.363], [4.502, 2.638, 5.694], [7.608, 0.792, 7.626], [0.862, 3.185, 7.622], [8.03, 2.126, 8.497], [8.734, 7.811, 11.574], [9.036, 7.977, 13.159], [0.698, 4.857, 10.092], [9.959, 5.845, 7.664], [2.048, 3.235, 6.522], [10.081, 8.328, 10.78], [10.395, 0.1, 8.059], [6.824, 7.274, 9.222], [1.39, 3.783, 9.049], [3.802, 5.15, 5.89], [4.956, 9.191, 9.802], [1.788, 10.215, 10.618], [8.996, 0.065, 7.197], [4.121, 0.526, 18.082], [3.02, 1.144, 13.992], [0.916, 9.347, 7.798], [0.274, 1.249, 12.925], [5.743, 2.573, 9.68], [7.396, 8.687, 11.203], [6.688, 1.162, 6.31], [1.775, 5.765, 10.868], [2.917, 7.122, 7.406], [8.478, 6.259, 11.215], [3.393, 0.223, 20.593], [0.793, 3.678, 20.123], [9.137, 7.893, 17.336], [6.235, 0.322, 24.648], [4.098, 3.895, 18.633], [9.133, 10.51, 16.765], [8.165, 6.098, 23.008], [8.553, 2.409, 20.019], [7.132, 3.479, 15.12], [9.429, 4.058, 22.267], [3.659, 10.524, 14.998], [8.918, 0.926, 18.645], [1.883, 7.18, 19.499], [9.217, 9.898, 19.72], [8.403, 5.194, 15.274], [5.032, 6.786, 19.925], [-0.34, 2.449, 21.336], [4.762, 5.898, 23.518], [5.902, 8.463, 20.813], [5.014, 2.393, 21.751], [5.746, 2.441, 19.352], [3.075, 9.49, 23.476], [8.642, 6.726, 18.902], [9.79, 5.973, 21.702], [7.101, 7.676, 22.302], [3.499, 2.778, 20.308], [6.746, 7.387, 18.57], [0.181, 6.052, 19.162], [6.147, 4.9, 24.492], [5.754, 4.97, 19.21], [-0.133, 7.599, 22.772], [4.995, 9.941, 23.458], [2.021, 1.296, 18.869], [5.802, 9.252, 13.455], [6.909, 2.765, 22.559], [5.727, 6.129, 21.716], [7.707, 2.319, 17.548], [3.225, 7.498, 21.181], [1.487, 2.561, 22.393], [8.344, 5.147, 20.213], [2.239, 0.633, 22.221], [5.56, 7.969, 23.628], [5.485, 1.489, 13.954], [7.448, 3.856, 19.038], [3.173, 5.36, 19.829], [5.88, 0.354, 21.841], [4.121, 4.185, 22.495], [5.346, 8.877, 15.918], [3.008, 6.63, 24.02], [2.323, 4.152, 21.428], [8.42, 5.039, 17.624], [0.159, 9.081, 16.86], [8.043, 9.356, 22.92], [9.387, 0.89, 22.363], [4.957, 3.157, 16.762], [8.399, 2.485, 24.598], [0.754, 8.351, 20.402], [1.335, 5.724, 21.986], [3.955, 1.376, 23.045], [5.813, 1.488, 17.495], [6.722, 0.443, 15.846], [7.677, 1.014, 23.479], [6.702, 10.386, 18.547], [9.753, 9.347, 21.608], [7.801, 4.141, 23.693], [8.649, 7.565, 20.828], [0.94, 0.935, 20.521], [0.091, 1.914, 18.211], [1.958, 7.757, 22.776], [0.953, 9.688, 22.524], [5.094, 9.987, 19.868], [5.226, 3.518, 14.612], [8.558, 1.899, 15.513], [3.872, 5.892, 17.597], [1.095, 3.472, 14.746], [5.488, 10.383, 14.612], [3.051, 5.98, 16.146], [1.638, 4.998, 16.253], [1.616, 10.392, 17.473], [2.381, 3.063, 17.912], [9.72, 2.131, 13.694], [4.096, 8.416, 18.893], [1.683, 7.816, 17.553], [1.383, 1.053, 14.16], [0.375, 4.105, 17.995], [4.232, 5.25, 15.12], [6.978, 6.595, 15.305], [3.193, 7.532, 15.404], [5.224, 7.241, 14.392], [9.829, 3.595, 15.958], [7.206, 8.836, 17.034], [3.376, 9.16, 16.981], [0.312, 8.862, 14.948], [3.258, 2.674, 14.467]]}, "run_times": ["melt and quench of 2 cells with the learned potential PET-MAD, 64 runs (166 atoms): 2,154 to 5,784 s each on 4 vCPUs (AMD EPYC, Intel Xeon).", "r²SCAN relaxation, 128 runs (166 atoms): 105 to 1,331 s each on 16 vCPUs (AMD EPYC, Intel Xeon).", "HSE06 single point, 4 runs (166 atoms): 448 to 877 s each on 16 vCPUs (AMD EPYC, Intel Xeon)."]}